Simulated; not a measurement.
{"formula": "Y5Cu", "space_group": "C2/m", "property": "a calculation that gave no result", "of": {"calculation": "small strains"}, "method": {"name": "small strains, for the crystal as relaxed in r²SCAN", "program": "The DFT code for the ground state"}, "caution": "The crystal's structure or ground state is in some doubt; see the notes after the results.", "structure": {"cell": {"a": 12.274, "b": 3.611, "c": 8.582, "beta": 112.52}, "sites": [["Y", "2a", 0, 0, 0], ["Y", "4i", 0.3305, 0, 0.2087], ["Y", "4i", 0.3683, 0, 0.6307], ["Cu", "2c", 0, 0, 0.5]], "relaxed_in": "r²SCAN", "starting_structure": "a calculated one from the Alexandria database"}, "ground_state": {"method": "r²SCAN", "program": "dft", "energy_above_hull_meV_per_atom": 67, "magnetic_order": "antiferromagnetic"}, "notes_on_the_results": {"notes": ["A strained cell's calculation didn't finish.", "The remaining notes are on the crystal's structure and ground state.", "DFT often gives a metal weak moments that the real one lacks, so this one's may not be real.", "In its magnetic order, a distortion shifts atoms by up to 0.03 Å, which is averaged out in the structure that is given."]}, "run_times": {"this_calculation": ["r²SCAN relaxation in a fixed cell for the elastic constants, out of memory (24 atoms, 13×13×13 k-mesh, spin-polarised): 63 s on 16 vCPUs (Intel Xeon)."]}}